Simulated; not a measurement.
{"formula": "AuSc6S4", "space_group": "Cmcm", "property": "orbital make-up of the electronic states", "method": {"name": "r²SCAN, with Löwdin's projections of the states", "program": "our DFT code", "known_error": "In our tests on 61 crystals, our DFT code and VASP agreed within 0.05 eV on a centre and 1 point on a share nine times in ten, but another choice of orbitals often changes a share by 10 to 60% of itself, and typically moves a centre by 0.1 eV, or by 0.3 for an early metal's d and 0.7 for a metal's p."}, "notes": ["Our DFT code projects the states on free atoms' orbitals, made orthogonal by Löwdin's method, and our own script averages over energy, so counts and shares are approximate.", "A shell's centre is the mean energy of the middle 80% of its filled states, over all its element's atoms, and its marks are the means around their 10% and 90% points. Its count includes its share of the bonds, so a formally empty shell has one too.", "Energies are from the Fermi level, and states are counted down to −12 eV, or −17 for Sc 3d and S 3p. A shell may have gaps between its marks, so its centre is a mean and needn't be a level. Weight in a distant band can pull a mark far out, and the centre too.", "Densities of states are of both spins, and are converged to about 5%, except beside narrow peaks and in dips. Those at the Fermi level are averaged over about 0.1 eV, so beside a steep edge they take in its tail.", "The rest of the states lies in shells that aren't named, such as most elements' outer s, or in no orbital, as between the atoms. Most metals' empty p shells aren't projected on, so their neighbours' counts and shares take in part of that weight.", "The d shell of Sc is wide enough to take in part of the neighbours' states, so its weight in the filled states and at the Fermi level can be too high.", "These states are calculated without spin–orbit coupling, which would split Au 5d."], "structure": {"cell": {"a": 3.652, "b": 12.114, "c": 18.816}, "sites": [["Au", "4c", 0, 0.1647, 0.25], ["Sc", "4a", 0, 0, 0], ["Sc", "4c", 0, 0.8396, 0.25], ["Sc", "8f", 0, 0.2732, 0.0872], ["Sc", "8f", 0, 0.4509, 0.6639], ["S", "8f", 0, 0.0885, 0.6233], ["S", "8f", 0, 0.3607, 0.5403]], "relaxed_in": "r²SCAN", "starting_structure": "a calculated one from the Alexandria database"}, "values": {"filled_shells": {"Au 5d": {"electrons_per_atom": 9.5, "centre_eV": -5.14, "lower_mark_eV": -5.6, "upper_mark_eV": -4.7}, "Sc 3d": {"electrons_per_atom": 1.9, "centre_eV": -2.85, "lower_mark_eV": -8.3, "upper_mark_eV": -0.3}, "S 3p": {"electrons_per_atom": 4.8, "centre_eV": -5.57, "lower_mark_eV": -6.9, "upper_mark_eV": -4.5}}, "states_at_the_fermi_level_per_eV_per_atom": 0.56, "mean_states_per_eV_per_atom_in_ranges_from_the_fermi_level": {"−1.5 to 0 eV": 0.52, "−0.3 to 0 eV": 0.49, "0 to 0.3 eV": 0.6, "0 to 1.5 eV": 0.82}, "shares_at_the_fermi_level_percent": {"Sc 3d": 82, "S 3p": 4, "Au 5d": 2, "the rest": 12}, "states_at_the_fermi_level_per_eV_per_atom_of_its_element": {"Au 5d": 0.1, "Sc 3d": 0.85, "S 3p": 0.065}}, "ground_state": {"method": "r²SCAN", "program": "our DFT code", "energy_above_hull_meV_per_atom": 0, "magnetic_order": "none"}, "notes_on_the_results": {"notes": ["Within 1.5 eV of the Fermi level the density of states, per eV and atom and averaged over about 0.1 eV, is highest (1.15) at the upper end of that range. Within 1.5 eV of the Fermi level it is lowest (0.30) at the lower end of that range."]}, "run_times": {"this_property": ["Our DFT code, r²SCAN single point with density of states (22 atoms, 300 k-points, 1,444-point k-mesh for the density of states): 2.0 min on 16 vCPUs (AMD EPYC)."]}}